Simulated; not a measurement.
{"material": "amorphous Hf₈₅Si₁₀Al₅ oxide", "nominal_atomic_percent": {"Al": 1.68, "Hf": 28.57, "O": 66.39, "Si": 3.36}, "how_its_cells_were_made": "The learned potential PET-MAD-S 1.6 cooled 6 melts of about 100 atoms (starting temperature 4200 to 4500 K) at 93 to 98 K/ps, with its pressure corrected to DFT's, to 45% of their starting temperature, and then to 300 K in a few ps. VASP, in r²SCAN+rVV10 without spin, then relaxed each glass's atoms and volume at 0 K. Springs kept the hot anions from pairing. So fast a quench leaves more disorder than a real glass has, and the composition may really crystallise or unmix.", "cell": "Number 2 of 6. One cell's values scatter about the glass's.", "atoms_in_the_cell": {"Al": 2, "Hf": 28, "O": 65, "Si": 3}, "structure": {"method": "A learned potential's quench, last relaxed in r²SCAN+rVV10 by our DFT code.", "cubic_cell_side_angstrom": 10.496, "positions_angstrom": {"Al": [[1.4, 2.74, 4.45], [5.8, 5.52, 7.54]], "Hf": [[4.49, 3.91, 9.91], [3.8, 0.54, 9.11], [9.53, 0.15, 1.21], [6.76, 8.41, 7.64], [1.61, 9.68, 5.8], [9.29, 6.56, 7.76], [9.29, 8.48, 4.27], [4.18, 9.94, 2.36], [8.95, 1.27, 4.51], [9.47, 10.48, 7.59], [7.97, 5.47, 5.08], [4.22, 7.33, 9.74], [10.08, 2.7, 9.91], [1.2, 5.73, 9.81], [1.38, 9.19, 9.65], [1.23, 7.52, 2.25], [3.95, 1.1, 5.25], [7.6, 4.8, 9.9], [6.24, 6.87, 2.44], [4.06, 7.57, 5.53], [3.73, 4.91, 3.13], [2.36, 2.21, 1.15], [9.07, 7.5, 0.42], [10.46, 4.35, 2.34], [7.28, 3.37, 2.2], [7.07, 2.16, 7.72], [6.71, 0.13, 10.25], [1.2, 6.25, 5.43]], "O": [[9.6, 4.95, 9.25], [8.56, 4.6, 3.36], [9.43, 7.79, 2.49], [7.74, 1.21, 1.15], [4.97, 7.5, 1.02], [4.74, 6.83, 3.79], [3.17, 2.42, 9.66], [2.63, 6.1, 2.15], [3.05, 5.76, 5.03], [7.64, 6.16, 1.08], [0.81, 5.56, 7.53], [9.62, 6.85, 5.66], [8.22, 2.59, 9.29], [10.23, 2.65, 3.87], [2.21, 7.78, 6.42], [6.29, 3.61, 0.39], [10.15, 10.17, 5.61], [7.41, 2.17, 3.75], [7.43, 0.04, 8.2], [5.8, 8.87, 5.78], [6.06, 8.94, 2.94], [5.61, 1.58, 9.05], [9.62, 10.38, 3.15], [6.04, 4.78, 5.55], [2.16, 7.44, 10.46], [3.44, 9.48, 4.79], [0.91, 8.24, 4.31], [4.9, 7.11, 7.38], [0.41, 2.84, 8.04], [1.09, 3.91, 0.34], [8.12, 9.27, 0.37], [3.27, 1.18, 2.64], [3.85, 3.23, 4.79], [1.9, 1.2, 5.11], [5.57, 2.2, 6.24], [1.89, 3.52, 2.94], [9.95, 0.55, 9.54], [5.42, 0.44, 4.06], [0.52, 5.8, 3.6], [0.1, 6.12, 1.03], [3.29, 9.05, 8.98], [7.93, 6.94, 9.22], [10.47, 7.49, 9.2], [7.81, 9.92, 4.79], [5.65, 5.7, 9.4], [0.27, 1.78, 1.21], [3.81, 3.73, 1.29], [1.14, 3.97, 5.7], [4.89, 0.08, 0.56], [2.2, 0.37, 10.45], [7.55, 7.17, 4.14], [5.84, 4.81, 2.74], [4.4, 4.29, 7.38], [7.31, 6.49, 6.9], [3.17, 5.43, 9.54], [5.8, 8.88, 9.28], [8.8, 8.6, 7.38], [0.22, 8.97, 0.85], [6.9, 4.16, 8.01], [8.92, 3.75, 0.99], [2.62, 8.91, 2.19], [8.67, 1.61, 6.54], [0.95, 9.84, 7.74], [3.56, 0.5, 7.09], [9.2, 4.51, 6.54]], "Si": [[0.21, 4.04, 7.03], [6.3, 9.62, 4.4], [4.9, 3.69, 5.97]]}}, "density": {"method": "The volume that VASP's r²SCAN+rVV10 gave after the learned potential's quench.", "known_error": "It was 4% from the measured density (root mean square) in 45 oxide glasses and dense films.", "g_per_cm3": 8.87}, "thermal_conductivity": {"method": "Calculated by the harmonic theory of Allen and Feldman, in r²SCAN+rVV10 without spin, by our plane-wave PAW DFT code. That relaxed the cell's atoms again at its volume, to 0.003 eV/Å, and found its force constants by perturbation theory, at 500 eV and Γ. They were interpolated to 4×4×4 wavevectors, with the long-ranged forces of the Born charges. A mode's diffusivity sums its couplings to the others by the heat flux, and we gave that sum's delta function a Gaussian's standard deviation of 1.2 meV, which is four spacings of the lower half of the modes. The modes have Bose–Einstein statistics, and the structure is frozen at every temperature. Anharmonicity, the long free paths of sound waves, any electrons' heat and a film's interfaces are left out.", "known_error": "It usually reads low, and it failed its check on films. For about 55 bulk oxide glasses at room temperature, it gave a median 0.8 of the measured value, and 0.65 to 1.1 for eight in ten. About a quarter of those were measured as diffusivities, which we multiplied by our own heat capacities. For 19 oxide and nitride films the median was 0.8 too, but that range was 0.5 to 1.6, and it predicted the changes between one laboratory's films no better than assuming none. In–Zn and In–Ga–Zn oxides read 0.45 to 0.75, and no oxide of Hf or Zr could be checked. Other temperatures are nearly unchecked, and the cold values can be much lower still, as Si₃N₄'s was at 100 K.", "at_300_k_w_per_m_k": 0.847, "along_x_y_and_z_at_300_k_w_per_m_k": [0.904, 0.798, 0.84], "by_temperature_w_per_m_k": {"100 K": 0.391, "150 K": 0.555, "200 K": 0.683, "250 K": 0.778, "300 K": 0.847, "400 K": 0.935, "500 K": 0.985, "600 K": 1.01}}, "dielectric_response": {"method": "Perturbation theory in r²SCAN+rVV10 by our DFT code, on a shifted 2×2×2 mesh, with the ions' part from the harmonic modes at Γ. One soft mode can dominate that part in a cell.", "known_error": "These weren't themselves checked against measurements. In 356 oxide cells both constants were a median 2% above those of a method in VASP, whose static constant erred by about 25% against measured oxides. That one was 1.6 to 1.8 times too high for five of nine films with much La or Zr, and only 0.4 to 0.6 of the four highest measured constants, those of Nb₂O₅, SrTa₂O₆, LaLuO₃ and a bismuth borate.", "electronic_dielectric_constant": 4.22, "static_dielectric_constant": 17.6, "mean_born_charges_e": {"Al": 3.04, "Hf": 4.96, "O": -2.39, "Si": 3.44}}, "run_times": ["r²SCAN+rVV10 relaxation, perturbation theory with a field and Allen–Feldman sums in our DFT code (98 atoms): 717 s on 16 vCPUs (AMD EPYC)."]}